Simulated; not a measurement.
{"formula": "Sr2MnS3", "space_group": "Pnma", "property": "altermagnetism and spin splitting", "method": {"name": "r²SCAN", "program": "dft", "known_error": "Its classing of a given order agreed with a second analysis for all 137 antiferromagnets in our tests, so it is as sure as the calculated order and structure."}, "notes": ["The remaining notes are on the crystal's structure and ground state.", "r²SCAN can choose the wrong magnetic order, or give one to a crystal that really has none."], "caution": "The crystal's structure or ground state is in some doubt; see the notes after the results.", "values": {"is_altermagnet": false, "largest_spin_moment_within_a_sphere_μB": 4.06, "best_other_order_less_best_altermagnet_meV_per_magnetic_atom": -60}, "structure": {"cell": {"a": 8.506, "b": 4.123, "c": 16.503}, "sites": [["Sr", "4c", 0.0828, 0.25, 0.2156], ["Sr", "4c", 0.235, 0.25, 0.9576], ["Mn", "4c", 0.1194, 0.25, 0.6315], ["S", "4c", 0.0131, 0.25, 0.4015], ["S", "4c", 0.1789, 0.25, 0.7733], ["S", "4c", 0.3741, 0.25, 0.5726]], "relaxed_in": "r²SCAN", "starting_structure": "a calculated one from the Alexandria database"}, "ground_state": {"method": "r²SCAN", "program": "dft", "energy_above_hull_meV_per_atom": 21, "magnetic_order": "antiferromagnetic"}, "notes_on_the_results": {"notes": ["In the calculated order, spins are opposed in all of the Mn–Mn pairs at 4.12 Å and in half at 5.22 Å. The real crystal's pattern can be another.", "It isn't an altermagnet, since a translation takes one spin's atoms to the other's, which makes the two spins' bands the same at every k-point. Of the orders that were searched, the best altermagnet lies 60 meV per Mn higher. That compares the best order of each sort on the structure and k-points of the search's rougher runs, and so leaves out what each gains by relaxing.", "The remaining notes are on the crystal's structure and ground state.", "Without a U, the gap in r²SCAN of a compound with moments on an open d shell can be several times too narrow."]}}